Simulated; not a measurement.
{"formula": "Sr5As4", "space_group": "Cmce", "property": "effective masses", "method": {"name": "r²SCAN+rVV10 without spin–orbit coupling or phonons, as the bare bands' conductivity masses, averaged over each edge's carriers at 300 K", "program": "The DFT code and BoltzTraP2 26.3.1", "known_error": "In our tests against HSE06 with spin–orbit coupling, r²SCAN's mean masses were 8% off for the electrons of 12 semiconductors and 13% off for the holes of nine, which were mostly too light."}, "notes": ["A carrier's mass is the harmonic mean over directions.", "The distance to the next band is the least at one k-point, among the states within 0.1 eV of the edge.", "Values are capped at 50 mₑ. A heavier mass is only rough, and the interpolation's noise can make it far too light.", "Coordinates of k are in the reciprocal axes of the conventional cell."], "caution": "Some of these results are doubtful; see the notes after them.", "structure": {"cell": {"a": 16.074, "b": 8.116, "c": 8.156}, "sites": [["Sr", "4a", 0, 0, 0], ["Sr", "16g", 0.1468, 0.1683, 0.3367], ["As", "8d", 0.1968, 0, 0], ["As", "8f", 0, 0.1105, 0.6103]], "relaxed_in": "r²SCAN+rVV10", "starting_structure": "a calculated one from the Open Quantum Materials Database"}, "values": {"electron_mass_mₑ": 0.99, "electron_masses_by_direction_mₑ": {"along c": 0.6, "along b": 0.88, "along a": 4.1}, "electron_density_of_states_mass_mₑ": 3.3, "effective_density_of_conduction_states_at_300_K_per_cm3": 1.5e+20, "conduction_bottom_at": "near k = (0.04, 0.02, 0.44)", "distance_to_the_next_conduction_band_eV": 0.0, "hole_mass_mₑ": 0.85, "hole_masses_by_direction_mₑ": {"along c": 0.45, "along b": 0.79, "along a": "over 50"}, "hole_density_of_states_mass_mₑ": 2.0, "effective_density_of_valence_states_at_300_K_per_cm3": 6.9e+19, "valence_top_at": "Γ", "distance_to_the_next_valence_band_eV": 0.27}, "ground_state": {"method": "r²SCAN+rVV10", "program": "dft", "energy_above_hull_meV_per_atom": 0, "magnetic_order": "none"}, "notes_on_the_results": {"notes": ["Holes, whose edge lies at Γ: 0.45 mₑ along c, 0.79 along b and 240 along a, with a harmonic mean of 0.85. Their density-of-states mass, with all bands and valleys, is 1.97 mₑ. At the edge's own wavevector, the next band lies 0.44 eV lower. Among the states within 0.1 eV of the edge, that vertical distance falls to about 0.27 eV.", "HSE06 puts the valence top at zone-boundary point k = (1, 0, 0), so the holes' masses may differ from these.", "The remaining notes are on the crystal's structure and ground state.", "At its size, the gap in r²SCAN+rVV10 is typically 20 to 40% too narrow, by our tests, and can be under half the real one."]}, "run_times": {"this_property": ["r²SCAN+rVV10 single point with band energies, 6 runs (18 atoms, 48 k-points): from 10 s (bands at 24 k-points) to 49 s (bands at 320 k-points) on 16 vCPUs (AMD EPYC), summing to 3.4 min.", "r²SCAN+rVV10 single point with band energies (18 atoms, 48 k-points, bands at 2 k-points): 29 s on 4 vCPUs (AMD EPYC).", "BoltzTraP2, band interpolation and Boltzmann transport (18 atoms, 6 bands, 631 irreducible k-points): 9 s on 4 vCPUs (Intel Xeon).", "Together these used 57 vCPU-minutes."]}}